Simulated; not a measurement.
{"formula": "CaMg2Cu2Sn2", "space_group": "R-3m", "property": "optical response and colour of a metal", "method": {"name": "r²SCAN", "program": "dft", "known_error": "In our tests on 21 metals, its reflectance near 633 nm missed the measured one by 4 percentage points in the median, but by 19 to 28 in copper, TiN and AuAl₂, and in an earlier test by 38 in VN."}, "notes": ["The spectrum is that of independent particles, without local fields or spin–orbit coupling. The free electrons' damping isn't calculated, but taken as 0.1 eV. The transitions between bands are smeared by 0.1 eV, and their lifetimes, which would smooth peaks and dips, are left out.", "A reflectance is a flat surface's at normal incidence, and the colour is that of its mirror reflection in daylight. They and ε are means over polarisations. The film is free-standing and has that mean ε, and the sunlight is AM1.5G. The sphere is far smaller than the wavelength, and a value for a range is a mean over photon energy. The dip is the lowest clear local minimum from 390 to 750 nm, and its place is only rough.", "r²SCAN puts the filled d bands of Cu too high, so any transitions from them begin too low, in a true metal by some tenths of an eV.", "The lowest plasmon is taken as the first energy at which ε₁ rises through zero with an ε₂ under 2, or under 5 if that zero is sharp. The strongest peak of energy loss can lie far higher."], "values": {"unscreened_plasma_energy_of_free_electrons_eV": 4.11, "least_unscreened_plasma_energy_over_polarisations_eV": 3.39, "polarisation_of_plasmon_and_onset": "across c", "lowest_plasmon_eV": 0.99, "interband_onset_eV": null, "width_of_clear_window_above_plasmon_eV": 0.0, "reflectance_percent": {"450 nm": 55, "550 nm": 47, "633 nm": 50, "650 nm": 49}, "permittivity_at_633_nm": {"ε1": 12, "ε2": 21}, "dip_in_reflectance": {"wavelength_nm": 510, "reflectance_percent": 45}, "interband_ε2": {"0.5 eV": 4.8, "0.75 eV": 2.6, "1 eV": 1.6, "1.25 eV": 8.4, "1.5 eV": 11, "2 eV": 21, "3 eV": 27, "5 eV": 5.5}, "colour_CIELAB": {"L*": 74, "a*": 6, "b*": -7, "C*": 10}, "sunlight_absorbed_by_an_opaque_piece_percent": 51, "daylight_through_a_10_nm_film_percent": 23, "width_of_hyperbolic_range_eV": 0.03, "absorption_of_a_small_sphere_in_water_um2_per_um3": {"400 to 700 nm": 8.7, "700 to 1350 nm": 5.1}, "mean_interband_ε2_from_800_to_2500_nm": 5.4}, "structure": {"cell": {"a": 4.483, "c": 25.717}, "sites": [["Ca", "3a", 0, 0, 0], ["Mg", "6c", 0, 0, 0.1354], ["Cu", "6c", 0, 0, 0.4286], ["Sn", "6c", 0, 0, 0.2543]], "relaxed_in": "r²SCAN", "starting_structure": "a calculated one from the Alexandria database"}, "ground_state": {"method": "r²SCAN", "program": "dft", "energy_above_hull_meV_per_atom": 58, "magnetic_order": "none"}, "notes_on_the_results": {"notes": ["The free electrons' plasma energy is 4.11 eV (4.4 across c and 3.4 along c). The plasmon is given for light polarised across c, where the crystal conducts best. With the transitions between bands, the lowest plasmon lies at 0.99 eV, where that polarisation's ε₁ rises through zero and ε₂, with the free electrons' part, is 4.2. With such a loss a zero counts only if its width is under a fifth of its energy, and this one's width is 0.12 eV, which depends on the assumed damping. By axis, the lowest plasmons are: 0.99 eV across c and 0.84 eV along c.", "Up to 8 eV, the mean ε₂ of the transitions between bands has local peaks of 21 at 2.0 eV and 31 at 2.9 eV. For light polarised across c, the ε₂ of the transitions between bands is already over 1 at 0.3 eV, the lowest energy that is looked at, so no onset is given. It is over 1 at the plasmon, so no clear window, in which it would stay under 1, opens there.", "At 633 nm, depending on the polarisation, it reflects 48% across c and 52% along c, a contrast of 4 points.", "Between 0.5 and 5 eV, a small sphere of it in water absorbs with its most prominent peak at 0.94 eV, where its cross-section for each volume is 16 μm² per μm³ and ε is −3.6 + 4.5i for the polarisation that absorbs most. By 5 eV that cross-section has risen further, to 92. The sphere's plasmon needs ε₁ near −3.5 and a small ε₂.", "From 0.84 eV to 0.98 eV, ε₁ is negative for one polarisation and positive for another, and that is the widest of several such stretches. But to count as hyperbolic it has to be larger in size than ε₂ in both, and no such range is 0.05 eV wide. Within that stretch it comes nearest at 0.90 eV, where ε is −6.6 + 4.9i across c and 2.8 + 1.9i along c."]}, "run_times": {"this_property": ["r²SCAN single point with independent-particle optics (7 atoms, 400 k-points, 97 bands, k·p interpolation between the k-points): 40 s on 4 vCPUs (Intel Xeon)."]}}